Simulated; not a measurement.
{"formula": "Ge2SiO6", "space_group": "C2/c", "property": "point defect", "of": {"defect": "Sb on Ge's site"}, "method": {"name": "r²SCAN supercell at one k-point, searched from several starting structures in PBEsol, relaxed in VASP, given its energies by single points in our DFT code, corrected for its size, and set against HSE06's band edges", "program": "VASP 6.6.1 for the supercells' structures, with our DFT code for their energies, our DFT code for the band edges and the permittivity, and pydefect 0.10.1 for the correction", "known_error": "Twenty donors' levels were 0.15 eV from measured ones on average, but the seven deeper than 0.1 eV were 0.4 off and the worst 1.4; formation energies were 0.5 eV off for Schottky and Frenkel pairs, nearly all in halides, and a like calculation of neutral oxygen vacancies was 0.8 eV off. All those tests but the oxygen vacancies' had VASP's energies for the supercells, and not our DFT code's. The cells weren't relaxed again in our DFT code, which would usually change the energies only slightly. A capture's relaxation and emission peak are more sensitive to that."}, "notes": ["Charges from +1 to −1 were calculated, in a supercell of 72 atoms whose images lie 10.6 Å apart. There, at one mean-value k-point, away from Γ, VASP relaxed twelve defect structures with PBEsol, and then, with r²SCAN, the best at each charge that the defect held. A relaxation stops, often at its first step in the second functional, once it is predicted to gain under 4 meV more in the first or 8 meV in the second, and that gain is counted. One that runs out of steps may have up to 50 meV left. The size correction (after Kumagai and Oba) uses a static permittivity of 4.0 to 5.1 by axis.", "The remaining notes are on the crystal's structure and ground state.", "The crystal's structure is within 0.1 Å of space group Ibam.", "The gap in r²SCAN is typically 20 to 30% too narrow, by our tests."], "caution": "Some of these results are doubtful; see the notes after them.", "values": {"host_band_gap_eV": 5.9, "stable_charges": [1, 0, -1], "transition_levels": [{"charges": "+1/0", "above_valence_band_eV": 3.31, "below_conduction_band_eV": 2.6}, {"charges": "0/-1", "above_valence_band_eV": 3.56, "below_conduction_band_eV": 2.34}], "formation_energy_with_fermi_level_at_valence_band_top_eV": {"+1": -1.4, "0": 1.9, "-1": 5.47}, "formation_energy_with_fermi_level_in_mid_gap_eV": 1.55, "growth_for_these_energies": {"favours_the_defect": "most", "chemical_potentials_from_elements_at_0_K_eV": {"Sb": -2.3, "Ge": -3.25}, "in_equilibrium_with": ["the phases into which the crystal would decompose, in its place", "solid GeO₂ from the Materials Project", "solid SbO₂ from the Materials Project"]}, "unpaired_electrons": {"+1": 0, "0": 1, "-1": 0}, "capture_of_a_carrier": {"charge_before": 0, "captures": "hole", "zero_phonon_line_eV": 3.31, "relaxation_energy_eV": 1.88, "mean_phonon_energy_meV": 55, "huang_rhys_factor": null, "classical_barrier_to_nonradiative_capture_eV": 0.27, "emission_peak_if_radiative_eV": 1.43, "emission_width_at_300_K_eV": 0.85}}, "structure": {"cell": {"a": 10.689, "b": 11.198, "c": 5.162, "beta": 118.77}, "sites": [["Ge", "8f", 0.2495, 0.0839, 0.378], ["Si", "4e", 0, 0.2509, 0.25], ["O", "8f", 0.0983, 0.3329, 0.537], ["O", "8f", 0.0989, 0.169, 0.1604], ["O", "8f", 0.2485, 0.0496, 0.7076]], "relaxed_in": "r²SCAN", "starting_structure": "a calculated one from the Alexandria database"}, "ground_state": {"method": "r²SCAN", "program": "our DFT code", "energy_above_hull_meV_per_atom": 76, "magnetic_order": "none"}, "notes_on_the_results": {"notes": ["Aligned by the mean electrostatic potential, HSE06's valence-band top lies 0.87 eV below r²SCAN's, and its conduction-band bottom 0.36 eV above r²SCAN's, whose gap is 4.68 eV with the supercell's settings. Unless it is said below, a deep level stays put while those edges move, so its depth changes by that edge's shift.", "The formation energies and levels are from single points in our DFT code with r²SCAN, at the same k-point, on the structures that VASP relaxed: the perfect cell's and the defect's at charges of +1, 0 and −1. The elements' energies are our DFT code's too, as the chemical potentials are. The structures, the spins, the orbitals that decide which states count and the relaxation that follows a capture are VASP's. So are r²SCAN's own gap and band edges above, and the energy by which the perfect crystal traps a carrier, which therefore compares only roughly with the energies here.", "At a charge of +1, it has 4 O at 1.88 Å, where Ge had 4 O at 1.74 Å. At a charge of 0, with one unpaired electron and 84% of the atoms' spin on two O and one Sb, it has 4 O at 1.93 to 2.00 Å, where Ge had 4 O at 1.74 Å, and lies 0.4 Å off the site, and one O atom has moved 0.8 Å off its site. At a charge of −1, it has 4 O at 1.96 to 2.15 Å, where Ge had 4 O at 1.74 Å, and lies 0.5 Å off the site, and one O atom has moved 1.4 Å off its site.", "These energies put the crystal 76 meV per atom above its competing phases of other formulas, so it is taken as level with them, which narrows the chemical potentials' range or fixes them.", "At a charge of 0 the defect can capture a hole from the valence-band top, which frees 3.31 eV. The atoms then move, by 7.1 amu^½ Å in mass-weighted distance, and give 1.88 eV to phonons, so the emission peaks at 1.43 eV. Of that relaxation, 0.36 eV is the correction for the cell's size, mostly for the ions' polarisation beyond it. The motion and its forces are only those within the cell. By the forces that set off that motion, the phonons' mean energy is 55 meV, and so the Huang–Rhys factor is 34. That makes the band 0.76 eV wide at half its height in the cold, and 0.85 eV at 300 K. The two states' parabolas cross 0.27 eV up, which is the classical barrier to capture without light. Any error in HSE06's gap passes into these energies. Stiff modes rule the phonons' mean energy, and far softer ones the atoms' motion, so that Huang–Rhys factor can't be trusted. The hole is taken from its band's edge, though by this method it first traps itself in this crystal, by 0.78 eV, which would lower the zero-phonon line by as much. In our tests in GaN, this method's emission peaks were 0.15 to 0.9 eV too low.", "O₂ is taken as no richer than at 1000 K and 1 bar, and all else is at 0 K. With the Fermi level less than 1.40 eV above the valence-band top, or less than 0.43 eV below the conduction-band bottom, its energy is below zero, so it would form until it had pushed the Fermi level back. No growth is in equilibrium with so unstable a crystal. Its own atoms' chemical potentials are on average 0.08 eV higher than those that are used, and one element's may be many times that, which would shift the formation energies, but not the levels.", "Only the nearest neighbours are listed, so longer bonds may be left out. HSE06 often makes so wide a gap too narrow, by a few tenths of an eV or, in the widest, by over 2 eV, so levels may lie further from one edge or both than is given, and one just inside the true gap may be missed. The edges' error also passes into the formation energies of charged states, and of those with a shallow or localised carrier."]}, "run_times": {"this_property": ["Our DFT code, r²SCAN single point, 6 runs: from 8 s (72 atoms, 1 k-point) to 75 s (72 atoms, 1 k-point, spin-polarised) on 4 vCPUs (Intel Xeon), summing to 3.3 min.", "Our DFT code, HSE06 single point with band energies (18 atoms, 18 k-points, bands at 1 k-point): 44 s on 16 vCPUs (AMD EPYC).", "Our DFT code, r²SCAN single point with band energies (18 atoms, 81 k-points, bands at 4 k-points): 22 s on 4 vCPUs (Intel Xeon Platinum 8488C).", "Our DFT code, r²SCAN DFPT Γ-point phonons, permittivity and Born charges with their ground state (18 atoms, 45 k-points, further k-points of its own for the field's response): 25 s on 16 vCPUs (AMD EPYC).", "pydefect, finite-size charge corrections, 13 runs: 2 to 4 s each on 4 vCPUs (AMD EPYC), summing to 40 s.", "Its runs, timed or not, include those on the perfect crystal, and any on an element, but not those behind its hull of competing phases."]}}